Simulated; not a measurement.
{"material": "amorphous SiO₂/largely crystalline HfO₂ with an oxide layer of 50% In and 50% U", "family": "dipole layers between amorphous silica and largely crystalline hafnia", "design": {"dopant": "U", "codopant": "In", "share": 50}, "added_cations_1e14_per_cm2": {"In": 3.63, "U": 3.63}, "method": "Learned potentials made this structure. NEP89 quenched the two films, and PET-MAD relaxed them, and then, with every mass set to 25 u, melted the middle of the stack at 5000 K, held it at 3200 K for 4.5 ps, cooled it to 1400 K in 9 ps and then to 100 K, and relaxed it. r²SCAN at 500 eV (PAW, Γ point, dipole correction) then relaxed it for up to 12 steps, towards 0.12 eV/Å. Atoms tagged 0 stayed where the potentials put them, and those tagged 2 moved as one body. The undoped stacks' and crystalline oxides' values were calculated beforehand in the DFT code, with the same PAW files. A threshold shift is the vacuum step of a blank, which is the same stack with a layer of HfO₂, less this stack's.", "check_against_measurements": "This method missed its check: for six elements, differences between mean shifts were 0.32 V off, where 0.25 was allowed and predicting no change gives 0.44. That supports a large change's direction, and not its size. The other quantities are unchecked. No measured shift was compared for In. No measured shift was compared for U.", "limits": "There is no silicon channel, gate metal or fixed charge, and the layer was put at the interface by hand. The potentials have no explicit long-range electrostatics. PET-MAD's energies favour large dipoles more than r²SCAN's do, so it probably exaggerates differences between layers. The slab's free faces can set its gap. The melt's height is fixed by an assumed volume for each oxide, which the added thickness mostly repeats.", "note": "This is one small glass. Its step scatters from glass to glass by 0.6 to 1.2 V, depending on the layer, so only the mean of many is a prediction. A state's shares are as the DFT code divides it among the atoms, and another division would give other shares.", "zero_of_the_shifts": "The blank only adds HfO₂ to HfO₂, which should shift nothing, yet its vacuum step lies 0.26 ± 0.05 V from that of the stack with no layer, for an unknown cause. So the zero of these shifts is unsure by about that much, and those from the blank were mostly more negative than the measured ones. This layer's mean shift is negative from the blank and positive from the stack with no layer, so the calculation doesn't show which way it moves a threshold.", "threshold_shift_of_all_cells_V": {"mean": -0.14, "standard_error": 0.062, "cells": 125, "mean_from_the_stack_with_no_layer": 0.115}, "r2SCAN": {"vacuum_step_hafnia_less_silica_eV": -1.744, "slab_gap_eV": 1.565, "highest_filled_state_shares": {"Si": 0.04, "O": 0.95, "Hf": 0.0, "In": 0.01, "U": 0.0}, "lowest_empty_state_shares": {"Si": 0.0, "O": 0.12, "Hf": 0.01, "In": 0.0, "U": 0.87}, "threshold_shift_V": 0.117, "largest_force_left_eV_per_angstrom": 1.372, "dopants": {"In": {"effective_coordination_number": 3.85, "oxygen_bond_angstrom": 2.065, "share_of_its_oxygens_on_Si": 0.75, "share_of_its_oxygens_on_Hf": 0.06}, "U": {"effective_coordination_number": 4.41, "oxygen_bond_angstrom": 2.001, "share_of_its_oxygens_on_Si": 0.14, "share_of_its_oxygens_on_Hf": 0.57}}, "Si_O_Si_bridges": 39, "oxygens_on_one_Si": 18, "O_O_bonds": 0}, "structure_from_the_learned_potentials": {"cell_angstrom": [10.5, 10.5, 30.0], "elements": "Si Si O O Si O O Si O Si Si Si O O O O Si Si O O O O Si O O O O O Si O Si O O O O O Si O Si O Si O O O O O O O O O Si O Si Si Si Si O Si O O O O O Si Si O O O O O O Si O O O O O O Hf O O O O O Hf O O Hf O Hf O O Hf O O O Hf Hf O Hf Hf O O Hf O O O O Hf Hf O Hf Hf Hf O O O O Hf O O O O O O O Hf O Hf Hf O O Hf O O O O Hf Hf Hf O Hf O O O O O O O O In O O U U U O O O In O O O O In U In O O O", "tags": "10011110111001011101001010100101101010011100011111101000111000010011101011221221211222222111112112122221121222212121111222111111212221212121112211111111111111111111111111", "positions_angstrom": [[7.734, 6.589, 13.933], [10.06, 7.42, 6.423], [2.42, 7.739, 7.561], [3.734, 7.621, 9.708], [9.734, 0.687, 13.036], [0.585, 3.295, 9.706], [5.983, 6.153, 9.671], [6.4, 3.985, 6.969], [5.366, 9.807, 10.454], [3.706, 10.036, 14.933], [6.495, 2.479, 11.347], [7.18, 6.887, 6.116], [9.618, 8.591, 7.475], [4.183, 6.618, 14.763], [2.889, 2.609, 8.485], [0.651, 9.493, 9.919], [0.271, 3.267, 11.346], [7.218, 5.067, 9.587], [6.654, 5.325, 6.027], [9.955, 4.645, 11.707], [2.307, 5.9, 5.766], [6.117, 7.909, 5.386], [4.53, 6.355, 10.363], [0.992, 3.598, 6.959], [3.992, 4.678, 10.118], [8.722, 7.001, 5.557], [0.073, 7.306, 11.19], [6.251, 1.048, 8.533], [8.091, 9.01, 7.839], [5.391, 1.485, 17.489], [3.432, 8.661, 8.411], [2.356, 0.906, 10.665], [10.433, 0.928, 14.5], [0.709, 1.144, 8.407], [6.767, 3.828, 10.522], [4.889, 4.062, 7.539], [9.442, 6.153, 11.357], [2.571, 5.163, 8.24], [4.986, 8.916, 6.011], [2.17, 8.817, 11.982], [1.598, 0.197, 9.417], [10.174, 9.781, 12.352], [0.806, 8.001, 5.519], [0.138, 6.085, 7.184], [6.625, 2.439, 6.388], [7.021, 3.051, 12.804], [4.948, 2.024, 11.436], [8.504, 6.73, 12.525], [9.932, 1.973, 11.991], [8.539, 5.887, 10.011], [1.246, 8.349, 15.778], [2.778, 10.134, 8.404], [0.67, 8.829, 11.424], [1.266, 2.675, 8.294], [3.678, 4.028, 8.605], [6.469, 0.862, 6.908], [4.449, 6.498, 11.969], [4.759, 5.818, 13.465], [6.121, 6.793, 17.249], [7.447, 4.266, 8.168], [7.717, 10.283, 6.852], [4.834, 8.659, 7.617], [3.55, 8.438, 5.324], [6.61, 0.079, 9.823], [1.484, 5.181, 7.014], [7.299, 7.582, 7.602], [1.591, 3.361, 12.228], [7.765, 9.522, 9.338], [8.525, 5.382, 14.785], [5.354, 0.035, 5.983], [4.282, 4.299, 13.426], [2.321, 7.546, 5.946], [4.264, 7.7, 18.665], [7.826, 0.199, 16.482], [3.724, 4.393, 24.625], [6.169, 7.887, 24.672], [0.338, 9.123, 19.59], [6.489, 6.135, 22.86], [7.606, 0.887, 23.14], [3.227, 3.876, 15.898], [3.768, 6.132, 22.664], [2.542, 4.383, 21.066], [2.646, 7.867, 20.987], [9.023, 9.635, 22.663], [7.606, 4.386, 23.146], [8.977, 7.887, 24.621], [3.723, 0.888, 24.615], [2.358, 7.884, 23.142], [6.164, 0.882, 24.665], [1.436, 4.474, 19.05], [6.339, 3.848, 16.039], [0.231, 6.214, 19.65], [9.123, 9.706, 20.458], [6.053, 1.592, 14.899], [8.971, 0.889, 24.617], [8.923, 2.676, 16.031], [1.889, 7.906, 19.11], [10.271, 6.135, 24.249], [0.15, 3.048, 19.713], [2.358, 4.386, 23.146], [5.022, 9.633, 24.244], [6.488, 2.637, 22.858], [1.243, 9.636, 22.862], [9.88, 0.625, 16.415], [5.151, 4.546, 20.658], [6.168, 4.382, 24.676], [10.383, 0.852, 20.954], [9.016, 2.64, 22.664], [5.02, 6.134, 24.252], [2.354, 0.887, 23.144], [3.767, 2.643, 22.666], [8.973, 6.113, 20.557], [7.609, 7.885, 23.146], [4.044, 2.908, 20.596], [1.238, 6.134, 22.855], [2.751, 5.969, 19.08], [5.034, 4.217, 18.118], [8.257, 7.924, 21.063], [8.888, 2.433, 20.419], [8.975, 4.393, 24.622], [3.77, 9.633, 22.66], [1.237, 2.636, 22.855], [2.783, 2.75, 18.944], [5.342, 7.929, 20.862], [1.074, 1.228, 17.469], [9.303, 0.848, 18.667], [4.318, 7.431, 16.565], [7.45, 2.676, 18.898], [10.27, 9.634, 24.251], [4.077, 6.234, 20.603], [0.919, 7.883, 24.672], [0.914, 0.887, 24.673], [5.02, 2.635, 24.251], [2.505, 0.932, 21.016], [0.918, 4.383, 24.672], [8.266, 4.3, 21.008], [3.727, 7.886, 24.614], [4.215, 9.862, 20.49], [10.268, 2.636, 24.249], [6.325, 7.966, 19.064], [2.731, 9.862, 19.048], [7.175, 0.615, 18.381], [6.494, 9.634, 22.852], [9.017, 6.137, 22.663], [4.802, 9.264, 15.946], [5.638, 9.907, 19.012], [7.223, 6.172, 19.514], [0.145, 9.324, 16.449], [0.901, 4.606, 17.214], [7.286, 1.168, 10.849], [3.734, 10.126, 11.626], [2.344, 9.163, 14.882], [2.222, 7.756, 17.01], [7.622, 2.837, 14.646], [1.229, 0.965, 19.388], [4.318, 2.623, 16.486], [8.15, 0.677, 13.54], [3.376, 1.017, 15.472], [7.955, 9.187, 18.849], [10.157, 5.541, 16.0], [0.524, 7.119, 15.069], [7.458, 8.032, 14.593], [7.775, 0.759, 20.898], [4.592, 10.047, 13.561], [6.748, 9.962, 14.656], [6.861, 4.684, 17.955], [3.486, 3.326, 11.862], [8.652, 5.118, 17.626], [4.994, 1.172, 20.669], [6.362, 5.801, 13.616]]}, "structure_after_r2SCAN": {"cell_angstrom": [10.5, 10.5, 30.0], "elements": "Si Si O O Si O O Si O Si Si Si O O O O Si Si O O O O Si O O O O O Si O Si O O O O O Si O Si O Si O O O O O O O O O Si O Si Si Si Si O Si O O O O O Si Si O O O O O O Si O O O O O O Hf O O O O O Hf O O Hf O Hf O O Hf O O O Hf Hf O Hf Hf O O Hf O O O O Hf Hf O Hf Hf Hf O O O O Hf O O O O O O O Hf O Hf Hf O O Hf O O O O Hf Hf Hf O Hf O O O O O O O O In O O U U U O O O In O O O O In U In O O O", "tags": "10011110111001011101001010100101101010011100011111101000111000010011101011221221211222222111112112122221121222212121111222111111212221212121112211111111111111111111111111", "positions_angstrom": [[7.906, 6.743, 14.011], [10.06, 7.42, 6.423], [2.42, 7.739, 7.561], [3.767, 7.645, 9.71], [9.836, 0.526, 12.748], [0.622, 3.331, 9.666], [5.983, 6.14, 9.631], [6.4, 3.985, 6.969], [5.477, 9.789, 10.477], [3.795, 9.924, 14.799], [6.618, 2.491, 11.406], [7.18, 6.887, 6.116], [9.618, 8.591, 7.475], [4.212, 6.441, 14.694], [2.889, 2.609, 8.485], [0.674, 9.392, 9.807], [0.376, 3.188, 11.289], [7.202, 5.033, 9.601], [6.654, 5.325, 6.027], [10.031, 4.519, 11.723], [2.307, 5.9, 5.766], [6.117, 7.909, 5.386], [4.538, 6.341, 10.33], [0.992, 3.598, 6.959], [3.987, 4.675, 10.113], [8.722, 7.001, 5.557], [0.162, 7.137, 11.053], [6.251, 1.048, 8.533], [8.091, 9.01, 7.839], [5.681, 1.798, 17.279], [3.432, 8.661, 8.411], [2.317, 0.849, 10.649], [10.444, 0.886, 14.226], [0.709, 1.144, 8.407], [6.674, 3.823, 10.521], [4.889, 4.062, 7.539], [9.528, 6.03, 11.384], [2.571, 5.163, 8.24], [4.986, 8.916, 6.011], [2.254, 8.655, 11.803], [1.57, 0.16, 9.383], [10.264, 9.577, 12.212], [0.806, 8.001, 5.519], [0.138, 6.085, 7.184], [6.625, 2.439, 6.388], [7.394, 3.029, 12.744], [5.091, 1.968, 11.566], [8.812, 6.619, 12.692], [10.094, 1.802, 11.737], [8.505, 5.816, 10.128], [1.337, 8.373, 15.504], [2.778, 10.134, 8.404], [0.751, 8.652, 11.268], [1.266, 2.675, 8.294], [3.678, 4.028, 8.605], [6.469, 0.862, 6.908], [4.479, 6.476, 11.931], [4.938, 5.812, 13.376], [6.48, 7.076, 16.879], [7.447, 4.266, 8.168], [7.717, 10.283, 6.852], [4.834, 8.659, 7.617], [3.55, 8.438, 5.324], [6.673, 0.108, 9.811], [1.484, 5.181, 7.014], [7.299, 7.582, 7.602], [1.71, 3.298, 12.159], [7.814, 9.537, 9.336], [8.463, 5.743, 15.168], [5.354, 0.035, 5.983], [4.75, 4.22, 13.301], [2.321, 7.546, 5.946], [4.631, 8.062, 18.438], [8.16, 0.805, 16.23], [4.304, 4.667, 24.121], [6.749, 8.162, 24.169], [0.788, 9.44, 19.133], [7.069, 6.41, 22.356], [8.185, 1.162, 22.636], [3.331, 3.684, 15.403], [4.348, 6.407, 22.16], [3.138, 4.705, 20.526], [3.162, 8.079, 20.536], [9.602, 9.909, 22.16], [8.186, 4.661, 22.642], [9.556, 8.162, 24.117], [4.302, 1.163, 24.112], [2.937, 8.159, 22.638], [6.744, 1.157, 24.161], [1.986, 4.749, 18.594], [6.866, 3.676, 15.746], [0.837, 6.514, 19.197], [9.596, 9.975, 19.992], [6.184, 1.465, 14.562], [9.55, 1.164, 24.113], [9.561, 3.069, 15.416], [2.262, 8.137, 18.73], [10.85, 6.41, 23.746], [0.724, 3.313, 19.278], [2.937, 4.661, 22.643], [5.602, 9.908, 23.74], [7.068, 2.912, 22.354], [1.822, 9.91, 22.358], [10.298, 0.762, 16.198], [5.698, 4.753, 19.929], [6.748, 4.657, 24.172], [10.916, 1.141, 20.521], [9.596, 2.915, 22.16], [5.599, 6.408, 23.748], [2.934, 1.162, 22.641], [4.347, 2.918, 22.162], [9.45, 6.347, 19.95], [8.189, 8.159, 22.642], [4.615, 3.086, 20.086], [1.818, 6.409, 22.351], [3.397, 6.184, 18.377], [5.374, 4.803, 17.278], [8.825, 8.158, 20.536], [9.42, 2.77, 19.926], [9.554, 4.667, 24.118], [4.35, 9.907, 22.156], [1.817, 2.91, 22.351], [3.36, 3.02, 18.408], [5.922, 8.182, 20.408], [1.558, 1.423, 17.051], [9.756, 1.202, 18.286], [4.437, 7.165, 16.499], [7.844, 3.048, 18.507], [10.849, 9.909, 23.747], [4.638, 6.465, 20.083], [1.499, 8.158, 24.168], [1.493, 1.162, 24.17], [5.599, 2.91, 23.747], [3.09, 1.288, 20.526], [1.497, 4.658, 24.168], [8.789, 4.595, 20.549], [4.306, 8.161, 24.11], [4.698, 9.982, 19.969], [10.848, 2.91, 23.745], [6.808, 8.272, 18.545], [3.134, 10.114, 18.634], [7.476, 1.01, 18.2], [7.073, 9.908, 22.348], [9.596, 6.412, 22.16], [4.792, 9.032, 15.731], [6.023, 10.124, 18.448], [7.616, 6.451, 19.036], [0.292, 9.394, 16.24], [1.379, 4.756, 16.807], [7.384, 1.211, 10.779], [3.733, 10.044, 11.462], [2.34, 9.266, 14.58], [2.388, 7.866, 16.699], [7.945, 2.387, 14.563], [1.725, 1.23, 18.986], [4.544, 2.702, 16.153], [8.229, 0.488, 13.189], [3.665, 0.947, 15.319], [8.391, 9.551, 18.411], [10.401, 5.358, 15.655], [0.619, 7.123, 14.858], [7.778, 8.261, 14.542], [8.287, 1.076, 20.398], [4.627, 9.905, 13.367], [6.618, 9.838, 14.016], [7.298, 5.009, 17.408], [3.626, 3.288, 11.889], [9.203, 5.277, 17.643], [5.568, 1.371, 20.069], [6.496, 6.161, 13.543]]}, "run_times": ["melt and quench of 2 cells with the learned potential PET-MAD, 64 runs (170 atoms): 2,720 to 5,560 s each on 4 vCPUs (AMD EPYC, Intel Xeon).", "r²SCAN relaxation, 128 runs (170 atoms): 458 to 3,159 s each on 16 vCPUs (AMD EPYC, Intel Xeon).", "HSE06 single point, 4 runs (170 atoms): 828 to 1,350 s each on 16 vCPUs (AMD EPYC, Intel Xeon)."]}